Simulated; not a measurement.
{"formula": "InVMo2O8", "space_group": "P-3m1", "property": "altermagnetism and spin splitting", "method": {"name": "r²SCAN+U (U = 1 eV on V and 2.7 eV on Mo)", "program": "dft", "known_error": "Its classing of a given order agreed with a second analysis for all 137 antiferromagnets in our tests, so it is as sure as the calculated order and structure."}, "notes": ["These values belong to the calculated collinear order, which may well not be the real one, and another order would have others.", "The remaining notes are on the crystal's structure and ground state.", "In our tests on oxides, the gap in r²SCAN with a U missed measured ones by 0.5 eV on average, and was about as often too wide as too narrow.", "r²SCAN+U can choose the wrong magnetic order, or give one to a crystal that really has none."], "caution": "The crystal's structure or ground state is in some doubt; see the notes after the results.", "structure": {"cell": {"a": 5.702, "c": 7.234}, "sites": [["In", "1a", 0, 0, 0], ["V", "1b", 0, 0, 0.5], ["Mo", "2d", "1/3", "2/3", 0.2598], ["O", "2d", "1/3", "2/3", 0.0218], ["O", "6i", 0.162, 0.838, 0.3374]], "relaxed_in": "r²SCAN+U (U = 1 eV on V and 2.7 eV on Mo)", "starting_structure": "a calculated one from the Open Quantum Materials Database"}, "values": {"is_altermagnet": false, "largest_spin_moment_within_a_sphere_μB": 1.47}, "ground_state": {"method": "r²SCAN+U", "program": "dft", "energy_above_hull_meV_per_atom": 193, "magnetic_order": "antiferromagnetic"}, "notes_on_the_results": {"notes": ["In the calculated order, spins are opposed in 2/3 of the V–V pairs at 5.70 Å and in all at 7.23 Å. The real crystal's pattern can be another.", "It isn't an altermagnet, since a translation takes one spin's atoms to the other's, which makes the two spins' bands the same at every k-point. None of the orders that were searched is one.", "The remaining notes are on the crystal's structure and ground state.", "In its magnetic order, a distortion shifts atoms by up to 0.02 Å, which is averaged out in the structure that is given."]}}